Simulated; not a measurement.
{"formula": "K2CdZn2S4", "space_group": "C2/m", "property": "orbital make-up of the electronic states", "method": {"name": "r²SCAN, with Löwdin's projections of the states", "program": "our DFT code", "known_error": "In our tests on 61 crystals, our DFT code and VASP agreed within 0.05 eV on a centre and 1 point on a share nine times in ten, but another choice of orbitals often changes a share by 10 to 60% of itself, and typically moves a centre by 0.1 eV, or by 0.3 for an early metal's d and 0.7 for a metal's p."}, "notes": ["Our DFT code projects the states on free atoms' orbitals, made orthogonal by Löwdin's method, and our own script averages over energy, so counts and shares are approximate.", "A shell's centre is the mean energy of the middle 80% of its filled states, over all its element's atoms, and its marks are the means around their 10% and 90% points. Its count includes its share of the bonds, so a formally empty shell has one too.", "In our tests against measurement (in arXiv:1505.05245 and arXiv:2007.11150), r²SCAN put the d states of Zn and Cd 1.6 to 3.2 eV too high.", "Energies are from the valence-band top, and states are counted down to −17 eV. A shell may have gaps between its marks, so its centre is a mean and needn't be a level. Weight in a distant band can pull a mark far out, and the centre too.", "The shares of the highest filled and the lowest empty state are means over any states that are degenerate with them. Those within 0.3 eV can differ, since a flatter band nearby can outweigh that state.", "The remaining notes are on the crystal's structure and ground state.", "The gap in r²SCAN is typically 20 to 30% too narrow, by our tests."], "caution": "Some of these results are doubtful; see the notes after them.", "values": {"filled_shells": {"K 3p": {"electrons_per_atom": 6.0, "centre_eV": -13.66, "lower_mark_eV": -13.8, "upper_mark_eV": -13.4}, "Cd 4d": {"electrons_per_atom": 10.0, "centre_eV": -7.92, "lower_mark_eV": -8.0, "upper_mark_eV": -7.6}, "Zn 3d": {"electrons_per_atom": 10.0, "centre_eV": -6.44, "lower_mark_eV": -6.7, "upper_mark_eV": -5.8}, "S 3p": {"electrons_per_atom": 5.3, "centre_eV": -2.23, "lower_mark_eV": -4.9, "upper_mark_eV": -0.7}}, "shares_within_0.3_eV_of_the_valence_band_top_percent": {"S 3p": 93, "Cd 4d": 4, "Zn 3d": 1, "the rest": 2}, "shares_within_0.3_eV_of_the_conduction_band_bottom_percent": {"S 3p": 12, "the rest": 88}, "shares_of_the_highest_filled_state_percent": {"S 3p": 93, "Cd 4d": 4, "Zn 3d": 1, "the rest": 1}, "shares_of_the_lowest_empty_state_percent": {"S 3p": 7, "the rest": 93}}, "structure": {"cell": {"a": 15.468, "b": 3.86, "c": 7.374, "beta": 109.19}, "sites": [["K", "4i", 0.1236, 0, 0.5332], ["Cd", "2a", 0, 0, 0], ["Zn", "4i", 0.3271, 0, 0.0131], ["S", "4i", 0.2144, 0, 0.1833], ["S", "4i", 0.474, 0, 0.2238]], "relaxed_in": "r²SCAN", "starting_structure": "a calculated one from the Alexandria database"}, "ground_state": {"method": "r²SCAN", "program": "our DFT code", "energy_above_hull_meV_per_atom": 9, "magnetic_order": "none"}, "notes_on_the_results": {"notes": ["The highest energy at which K 3p holds most of the states is −13.49 eV, and the next band begins 0.25 eV above that.", "The rest of the states lies in shells that aren't named, such as most elements' outer s, or in no orbital, as between the atoms. At the conduction-band bottom it is so large that the named shells are a poor description. Most metals' empty p shells aren't projected on, so their neighbours' counts and shares take in part of that weight."]}, "run_times": {"this_property": ["Our DFT code, r²SCAN single point with density of states (9 atoms, 196 k-points, 1,800-point k-mesh for the density of states): 44 s on 16 vCPUs (Intel Xeon)."]}}